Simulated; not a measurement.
{"formula": "CeAc2CoO6", "space_group": "P2_1/c", "property": "relaxed structure and formation energy", "method": {"name": "r²SCAN+U (U = 1 eV on Ce and 2.3 eV on Co)", "program": "dft", "known_error": "On oxides and halides of Ce and uranium in our tests, it missed measured formation enthalpies by 0.04 eV per atom on average."}, "notes": ["A learned potential took the relaxation's first steps, and DFT finished it. No distortion of lower symmetry was looked for, except any that an order of spins or orbitals brings, so the crystal may be unstable against one.", "The values with spin–orbit coupling rest on a further run, with no atom moved and the spins started along c. All the others leave it out.", "The hull is built from a list of measured and predicted phases of these elements, in the same method. Most of those were relaxed by a learned potential and then loosely by DFT, which in a few left the potential's cell as it was.", "The energies of the metals with a U, and of O₂, F₂ and Cl₂, each have a shift that is fitted to measured formation enthalpies.", "A label such as O1 counts that element's sites, in the structure's order.", "The formation energy is relative to Ce's fitted energy, Co's fitted energy, fcc Ac and O₂'s fitted energy.", "Our list of phases has no other structure of this formula, so none was compared.", "Actinium has no stable isotope, so this crystal is radioactive.", "The formation energy isn't corrected for spin–orbit coupling.", "In our tests on oxides, the gap in r²SCAN with a U missed measured ones by 0.5 eV on average, and was about as often too wide as too narrow.", "r²SCAN+U can choose the wrong magnetic order, or give one to a crystal that really has none."], "caution": "Some of these results are doubtful; see the notes after them.", "structure": {"cell": {"a": 5.912, "b": 6.034, "c": 10.245, "beta": 124.55}, "sites": [["Ce", "2a", 0, 0, 0], ["Co", "2d", 0.5, 0, 0.5], ["Ac", "4e", 0.2648, 0.0478, 0.7514], ["O", "4e", 0.1558, 0.0342, 0.2553], ["O", "4e", 0.2661, 0.7012, 0.0549], ["O", "4e", 0.3536, 0.2078, 0.0516]], "relaxed_in": "r²SCAN+U (U = 1 eV on Ce and 2.3 eV on Co)", "before_relaxation": {"source": "a calculated one from the Alexandria database", "space_group": "P2_1/c", "cell": {"a": 5.925, "b": 6.066, "c": 10.283, "beta": 124.22}, "sites": [["Ce", "2a", 0, 0, 0], ["Co", "2d", 0.5, 0, 0.5], ["Ac", "4e", 0.2672, 0.05, 0.7518], ["O", "4e", 0.1505, 0.0367, 0.254], ["O", "4e", 0.2686, 0.7018, 0.057], ["O", "4e", 0.3556, 0.2075, 0.0536]]}}, "values": {"formation_energy_eV_per_atom": -3.174, "energy_above_hull_meV_per_atom": 62, "band_gap_eV": 1.98, "gap_is_direct": false, "least_direct_gap_eV": 2.0, "density_g_per_cm3": 8.26, "volume_Å3_per_atom": 15.05, "magnetic_order": "antiferromagnetic", "kind_of_order_is_decided_in_this_method": false, "net_moment_μB_per_formula_unit": 0.0, "band_gap_with_spin_orbit_eV": 1.9, "dimensions_of_bonding": 3, "is_polar": false, "nearest_neighbours_Å": {"Co–O": 2.14, "Ce–O": 2.23, "Ac–O": 2.5}, "neighbours": {"Ce": "6 O (2 at 2.23 and 4 at 2.24 Å) [CeO₆ octahedron]", "Co": "6 O (2 at 2.14 and 4 at 2.16 Å) [CoO₆ octahedron]", "Ac": "8 O at 2.50 to 3.06 Å [2 more O at 3.50 to 3.58 Å]", "O1": "1 Co at 2.16 Å, 1 Ce at 2.24 Å and 2 Ac at 2.50 and 2.61 Å", "O2": "1 Co at 2.14 Å, 1 Ce at 2.24 Å and 3 Ac (1 at 2.52, 1 at 2.77 and 1 at 3.06 Å)", "O3": "1 Co at 2.16 Å, 1 Ce at 2.23 Å and 3 Ac (1 at 2.53, 1 at 2.80 and 1 at 2.97 Å)"}, "shortest_distances_of_other_pairs_Å": {"Co–Ac": 3.44, "Ce–Ac": 3.46}, "lowest_mixture_of_other_formulas": [{"formula": "Ce2Ac2O7", "space_group": "Fd-3m", "share_of_atoms": 0.55, "formation_energy_eV_per_atom": -3.759, "structure_is_by_analogy": true}, {"formula": "Ac2O3", "space_group": "P-3m1", "share_of_atoms": 0.25, "formation_energy_eV_per_atom": -3.688, "structure_is_from": "the Materials Project"}, {"formula": "CoO", "space_group": "P6_3mc", "share_of_atoms": 0.2, "formation_energy_eV_per_atom": -1.233, "structure_is_from": "the Materials Project"}], "energy_above_that_mixture_meV_per_atom": 62}, "notes_on_the_results": {"notes": ["Through its 6 O, Ce shares faces with 2 Ac, edges with 4 Ac, and corners with 6 Co and 2 Ac. Through its 6 O, Co shares faces with 2 Ac, edges with 4 Ac, and corners with 6 Ce and 2 Ac. Through its 8 O, Ac shares faces with 1 Ce and 1 Co, edges with 2 Ce, 2 Co and 4 Ac, and corners with 1 Ce, 1 Co and 6 Ac.", "The CoO in the mixture lies 4 meV per atom below its usual form, which is in space group Fm-3m (COD 1533087).", "The magnetic order is undecided, since the lowest states are too close to rank with confidence.", "Occupations of the f and d shells' natural orbitals, out of 1 for each spin, with U = 1 eV on Ce and 2.3 eV on Co: Ce, majority 0.13, 0.12, 0.10, 0.04 × 3, 0.00 and minority 0.12, 0.11, 0.10, 0.04 × 3, 0.00; Co, majority 1.00, 0.99 × 4 and minority 0.99, 0.98, 0.12, 0.11, 0.03.", "The electrons with a U may settle in several states, and this is the lowest that a search found in this cell.", "The band gap is indirect, from the zone-boundary point k = (0, 0.5, 0.5) to the zone-boundary point k = (0.5, 0, 0). The least direct gap lies at the zone-boundary point k = (0, 0.5, 0.5). Here k is in the reciprocal axes of the conventional cell."]}, "run_times": {"relaxation_and_ground_state": ["The learned potential PET-OMat, first guess at the structure, which DFT may not use (20 atoms): 12 s on 4 vCPUs (AMD EPYC).", "r²SCAN+U single point, 10 runs (20 atoms): from 32 s (24 k-points, light settings) to 3.8 min (36 k-points, spin-polarised) on 4 vCPUs (Intel Xeon), summing to 12 min.", "r²SCAN+U single point, 9 runs (spin-polarised): from 24 s (40 atoms, 12 k-points, light settings) to 3.0 min (20 atoms, 36 k-points) on 16 vCPUs (Intel Xeon), summing to 10 min.", "r²SCAN+U search for the lowest filling of the orbitals, 2 runs (20 atoms, 8 k-points, spin-polarised, light settings): 51 s to 5.5 min each on 4 vCPUs (Intel Xeon).", "r²SCAN+U relaxation (20 atoms, 36 k-points, spin-polarised, 8 steps): 3.7 min on 16 vCPUs (Intel Xeon).", "r²SCAN+U single point with band energies, 3 runs (20 atoms, spin-polarised): from 28 s (24 k-points, bands at 15 k-points) to 2.6 min (140 k-points, bands at 147 k-points) on 16 vCPUs (Intel Xeon), summing to 4.5 min.", "r²SCAN+U+SOC single point with band energies (20 atoms, 24 k-points, bands at 15 k-points): 2.8 min on 16 vCPUs (Intel Xeon).", "Together these used 6.9 vCPU-hours."]}}